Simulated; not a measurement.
{"material": "amorphous SiO₂/largely crystalline HfO₂ with an oxide layer of 75% Ca and 25% Sc", "family": "dipole layers between amorphous silica and largely crystalline hafnia", "design": {"dopant": "Ca", "codopant": "Sc", "share": 25}, "added_cations_1e14_per_cm2": {"Ca": 5.44, "Sc": 1.81}, "method": "Learned potentials made this structure. NEP89 quenched the two films, and PET-MAD relaxed them, and then, with every mass set to 25 u, melted the middle of the stack at 5000 K, held it at 3200 K for 4.5 ps, cooled it to 1400 K in 9 ps and then to 100 K, and relaxed it. r²SCAN at 500 eV (PAW, Γ point, dipole correction) then relaxed it for up to 12 steps, towards 0.12 eV/Å. Atoms tagged 0 stayed where the potentials put them, and those tagged 2 moved as one body. The undoped stacks' and crystalline oxides' values were calculated beforehand in the DFT code, with the same PAW files. A threshold shift is the vacuum step of a blank, which is the same stack with a layer of HfO₂, less this stack's.", "check_against_measurements": "This method missed its check: for six elements, differences between mean shifts were 0.32 V off, where 0.25 was allowed and predicting no change gives 0.44. That supports a large change's direction, and not its size. The other quantities are unchecked. No measured shift was compared for Ca. Measured with Sc alone, in other stacks: −0.05 V for a whole film of its oxide, with fixed charge taken out (Adachi et al., ECS Transactions 11(4), 157, 2007).", "limits": "There is no silicon channel, gate metal or fixed charge, and the layer was put at the interface by hand. The potentials have no explicit long-range electrostatics. PET-MAD's energies favour large dipoles more than r²SCAN's do, so it probably exaggerates differences between layers. The slab's free faces can set its gap. The melt's height is fixed by an assumed volume for each oxide, which the added thickness mostly repeats.", "note": "This is one small glass. Its step scatters from glass to glass by 0.6 to 1.2 V, depending on the layer, so only the mean of many is a prediction. A state's shares are as the DFT code divides it among the atoms, and another division would give other shares.", "zero_of_the_shifts": "The blank only adds HfO₂ to HfO₂, which should shift nothing, yet its vacuum step lies 0.26 ± 0.05 V from that of the stack with no layer, for an unknown cause. So the zero of these shifts is unsure by about that much, and those from the blank were mostly more negative than the measured ones.", "threshold_shift_of_all_cells_V": {"mean": -0.64, "standard_error": 0.078, "cells": 128, "mean_from_the_stack_with_no_layer": -0.376}, "r2SCAN": {"vacuum_step_hafnia_less_silica_eV": -0.276, "slab_gap_eV": 3.775, "highest_filled_state_shares": {"O": 0.94, "Si": 0.0, "Hf": 0.02, "Ca": 0.04, "Sc": 0.0}, "lowest_empty_state_shares": {"O": 0.58, "Si": 0.38, "Hf": 0.0, "Ca": 0.0, "Sc": 0.03}, "threshold_shift_V": -1.384, "largest_force_left_eV_per_angstrom": 0.071, "dopants": {"Ca": {"effective_coordination_number": 4.84, "oxygen_bond_angstrom": 2.371, "share_of_its_oxygens_on_Si": 0.48, "share_of_its_oxygens_on_Hf": 0.52}, "Sc": {"effective_coordination_number": 3.99, "oxygen_bond_angstrom": 1.997, "share_of_its_oxygens_on_Si": 0.67, "share_of_its_oxygens_on_Hf": 0.22}}, "Si_O_Si_bridges": 42, "oxygens_on_one_Si": 11, "O_O_bonds": 0}, "structure_from_the_learned_potentials": {"cell_angstrom": [10.5, 10.5, 29.0], "elements": "O O O O O O Si O O O O Si O Si O O O O O O Si Si O O O Si O O Si Si O O Si O O O Si Si O O O Si O Si O Si O O O O O Si Si Si O O Si Si O Si O Si O Si O O O Si O O O Si O Hf Hf O O Hf O Hf Hf O O Hf O O Hf O O O O O Hf Hf Hf O O O O O O Hf O Hf O O O Hf O Hf O Hf Hf Hf O O Hf O O O O O O Hf O O O O O O O O Hf O O O Hf Hf O O Hf Hf O O O Ca O Ca O Ca O O Ca Ca O Ca Sc O O O Sc", "tags": "01110010100100101010101110010100001011001011010001100111001001001101110112221122112222222111111122212222122211122111112121111222112112212122211111111111111111111", "positions_angstrom": [[5.513, 0.102, 5.779], [9.66, 0.669, 10.072], [2.067, 7.11, 11.145], [6.136, 6.973, 10.638], [1.048, 9.253, 6.543], [4.401, 6.578, 8.667], [4.25, 3.96, 9.729], [0.268, 1.223, 5.738], [6.68, 2.209, 11.648], [9.171, 1.807, 7.724], [7.974, 6.078, 5.61], [5.197, 3.862, 15.249], [6.774, 4.021, 6.588], [9.333, 6.546, 8.352], [0.087, 0.894, 12.599], [2.059, 8.61, 8.856], [10.015, 8.936, 11.362], [5.366, 3.629, 8.67], [9.342, 6.737, 9.974], [2.837, 3.448, 9.23], [5.132, 7.704, 9.628], [8.251, 4.642, 6.388], [5.641, 7.525, 13.351], [9.262, 2.785, 16.233], [6.912, 5.299, 12.541], [6.03, 10.327, 8.793], [4.247, 4.987, 6.625], [6.367, 0.047, 10.324], [10.263, 1.562, 8.876], [2.434, 8.588, 10.462], [8.074, 7.434, 7.797], [4.642, 2.486, 6.371], [9.298, 1.867, 6.104], [9.106, 3.44, 5.666], [1.338, 2.918, 13.77], [2.879, 0.58, 6.278], [6.697, 0.62, 11.824], [2.351, 4.072, 14.293], [4.71, 0.629, 8.252], [7.489, 8.835, 5.683], [5.819, 10.486, 12.999], [4.408, 0.924, 6.662], [2.1, 9.787, 11.401], [1.584, 1.524, 12.851], [7.22, 0.104, 7.74], [6.548, 6.815, 12.222], [5.75, 8.758, 8.556], [9.016, 5.047, 7.778], [2.831, 7.26, 6.722], [2.097, 2.159, 11.411], [2.431, 0.65, 13.848], [1.318, 0.357, 6.658], [1.547, 7.996, 7.449], [1.605, 3.268, 10.352], [1.99, 5.457, 13.433], [1.295, 4.667, 11.049], [7.268, 7.373, 6.363], [4.265, 6.544, 7.045], [8.216, 0.079, 12.221], [5.257, 3.793, 7.057], [1.049, 0.831, 8.195], [9.414, 7.443, 11.448], [5.643, 7.14, 6.403], [7.098, 10.354, 6.128], [4.477, 4.378, 11.185], [4.08, 8.49, 10.542], [0.276, 7.023, 7.731], [9.704, 0.024, 11.553], [10.375, 6.509, 12.391], [0.284, 2.942, 9.515], [8.124, 0.929, 5.466], [1.358, 5.954, 11.994], [5.721, 7.356, 19.44], [0.435, 1.988, 23.103], [0.436, 7.243, 23.102], [5.688, 3.141, 23.525], [9.232, 7.448, 15.603], [5.538, 3.459, 18.406], [9.189, 8.392, 23.526], [9.186, 9.828, 21.998], [0.271, 0.748, 19.372], [0.752, 7.553, 17.494], [2.181, 8.39, 23.528], [7.435, 7.244, 23.107], [7.435, 0.738, 21.517], [3.935, 0.738, 21.515], [2.186, 4.577, 22.005], [5.686, 8.392, 23.534], [9.186, 5.95, 23.475], [3.986, 4.887, 17.937], [3.501, 2.482, 18.619], [2.122, 4.847, 19.76], [5.757, 8.811, 17.918], [2.248, 8.792, 18.131], [7.461, 0.867, 19.412], [9.175, 10.099, 19.879], [7.439, 3.465, 21.71], [3.936, 5.99, 21.52], [0.439, 5.981, 21.522], [5.689, 2.0, 19.78], [0.437, 3.455, 21.713], [3.935, 7.241, 23.106], [5.683, 0.7, 23.472], [2.185, 9.826, 21.996], [7.496, 4.831, 17.86], [0.436, 8.705, 21.703], [2.188, 5.948, 23.476], [5.687, 4.581, 22.001], [3.967, 3.744, 14.092], [4.053, 0.778, 19.452], [3.885, 7.55, 17.589], [5.685, 9.829, 22.002], [9.189, 4.579, 22.004], [7.539, 6.282, 19.314], [5.683, 4.864, 19.892], [0.829, 2.281, 18.068], [2.148, 3.869, 17.924], [5.713, 10.007, 19.831], [2.184, 3.137, 23.533], [7.291, 2.354, 17.98], [3.936, 3.464, 21.716], [0.283, 4.899, 17.833], [7.386, 7.491, 17.54], [3.99, 6.269, 19.363], [5.748, 8.776, 15.862], [9.185, 0.698, 23.47], [3.937, 8.712, 21.717], [0.435, 0.731, 21.518], [9.196, 4.916, 19.875], [9.211, 2.072, 19.53], [7.435, 5.991, 21.522], [3.952, 10.066, 17.862], [9.163, 8.693, 17.154], [9.186, 3.14, 23.53], [5.684, 5.95, 23.474], [5.397, 5.44, 15.546], [7.436, 1.994, 23.099], [0.382, 6.282, 19.326], [7.435, 8.712, 21.715], [2.184, 0.696, 23.469], [3.935, 1.99, 23.101], [9.179, 3.487, 18.075], [2.158, 10.26, 19.79], [2.223, 7.457, 19.623], [7.384, 10.099, 17.83], [7.376, 1.548, 15.919], [2.082, 4.415, 15.845], [7.644, 5.869, 15.85], [8.92, 10.182, 15.715], [7.38, 9.105, 14.164], [5.076, 2.872, 16.49], [9.244, 7.426, 19.191], [0.965, 6.728, 15.39], [0.235, 1.123, 15.82], [8.013, 7.62, 12.264], [3.663, 9.475, 13.114], [4.51, 7.316, 15.376], [0.471, 10.058, 17.695], [6.484, 3.278, 14.447], [2.801, 7.937, 14.817], [5.875, 3.674, 12.557]]}, "structure_after_r2SCAN": {"cell_angstrom": [10.5, 10.5, 29.0], "elements": "O O O O O O Si O O O O Si O Si O O O O O O Si Si O O O Si O O Si Si O O Si O O O Si Si O O O Si O Si O Si O O O O O Si Si Si O O Si Si O Si O Si O Si O O O Si O O O Si O Hf Hf O O Hf O Hf Hf O O Hf O O Hf O O O O O Hf Hf Hf O O O O O O Hf O Hf O O O Hf O Hf O Hf Hf Hf O O Hf O O O O O O Hf O O O O O O O O Hf O O O Hf Hf O O Hf Hf O O O Ca O Ca O Ca O O Ca Ca O Ca Sc O O O Sc", "tags": "01110010100100101010101110010100001011001011010001100111001001001101110112221122112222222111111122212222122211122111112121111222112112212122211111111111111111111", "positions_angstrom": [[5.513, 0.102, 5.779], [9.616, 0.658, 10.023], [2.02, 7.189, 11.062], [6.152, 6.938, 10.576], [1.048, 9.253, 6.543], [4.401, 6.578, 8.667], [4.243, 3.99, 9.71], [0.268, 1.223, 5.738], [6.774, 2.32, 11.474], [9.171, 1.807, 7.724], [7.974, 6.078, 5.61], [5.061, 3.946, 15.044], [6.774, 4.021, 6.588], [9.333, 6.546, 8.352], [0.043, 0.983, 12.512], [2.059, 8.61, 8.856], [10.047, 8.987, 11.347], [5.366, 3.629, 8.67], [9.347, 6.763, 9.96], [2.837, 3.448, 9.23], [5.129, 7.704, 9.619], [8.251, 4.642, 6.388], [5.632, 7.627, 13.233], [9.165, 2.971, 15.95], [6.993, 5.412, 12.575], [6.03, 10.327, 8.793], [4.247, 4.987, 6.625], [6.343, 0.067, 10.317], [10.263, 1.562, 8.876], [2.46, 8.656, 10.451], [8.074, 7.434, 7.797], [4.642, 2.486, 6.371], [9.298, 1.867, 6.104], [9.106, 3.44, 5.666], [1.229, 3.044, 13.619], [2.879, 0.58, 6.278], [6.704, 0.747, 11.755], [2.303, 4.158, 14.111], [4.71, 0.629, 8.252], [7.489, 8.835, 5.683], [5.788, 10.747, 12.959], [4.408, 0.924, 6.662], [2.146, 9.881, 11.364], [1.527, 1.614, 12.79], [7.22, 0.104, 7.74], [6.564, 6.892, 12.161], [5.75, 8.758, 8.556], [9.016, 5.047, 7.778], [2.831, 7.26, 6.722], [2.11, 2.218, 11.371], [2.307, 0.776, 13.866], [1.318, 0.357, 6.658], [1.547, 7.996, 7.449], [1.586, 3.314, 10.319], [2.02, 5.548, 13.273], [1.256, 4.746, 10.927], [7.268, 7.373, 6.363], [4.265, 6.544, 7.045], [8.186, 0.128, 12.165], [5.257, 3.793, 7.057], [1.049, 0.831, 8.195], [9.413, 7.508, 11.414], [5.643, 7.14, 6.403], [7.098, 10.354, 6.128], [4.492, 4.469, 11.141], [4.098, 8.504, 10.534], [0.276, 7.023, 7.731], [9.673, 0.059, 11.516], [10.358, 6.556, 12.35], [0.264, 2.946, 9.507], [8.124, 0.929, 5.466], [1.332, 6.026, 11.887], [5.614, 7.649, 19.113], [0.322, 2.306, 22.781], [0.323, 7.561, 22.779], [5.575, 3.46, 23.203], [9.123, 7.592, 15.302], [5.434, 3.725, 18.132], [9.077, 8.711, 23.204], [9.074, 10.146, 21.675], [0.153, 1.021, 19.072], [0.613, 7.836, 17.173], [2.068, 8.709, 23.205], [7.322, 7.563, 22.784], [7.322, 1.057, 21.195], [3.822, 1.057, 21.193], [2.073, 4.896, 21.682], [5.573, 8.711, 23.212], [9.073, 6.269, 23.153], [3.873, 5.16, 17.658], [3.363, 2.774, 18.429], [1.988, 5.155, 19.464], [5.649, 9.104, 17.605], [2.126, 9.081, 17.824], [7.346, 1.149, 19.094], [9.052, 10.384, 19.552], [7.326, 3.783, 21.388], [3.823, 6.308, 21.197], [0.326, 6.3, 21.2], [5.58, 2.276, 19.481], [0.324, 3.774, 21.39], [3.822, 7.559, 22.784], [5.57, 1.019, 23.149], [2.072, 10.144, 21.674], [7.404, 5.101, 17.521], [0.323, 9.024, 21.381], [2.076, 6.267, 23.154], [5.574, 4.9, 21.678], [3.88, 3.748, 13.866], [3.938, 1.046, 19.143], [3.76, 7.8, 17.305], [5.572, 10.148, 21.68], [9.077, 4.898, 21.682], [7.41, 6.552, 18.969], [5.6, 5.169, 19.569], [0.709, 2.558, 17.795], [2.042, 4.116, 17.686], [5.604, 10.293, 19.508], [2.071, 3.456, 23.211], [7.183, 2.643, 17.679], [3.823, 3.782, 21.393], [0.18, 5.19, 17.493], [7.25, 7.756, 17.173], [3.876, 6.562, 19.057], [5.512, 9.029, 15.558], [9.072, 1.016, 23.148], [3.824, 9.031, 21.395], [0.322, 1.05, 21.196], [9.088, 5.211, 19.546], [9.096, 2.349, 19.219], [7.322, 6.31, 21.2], [3.822, 10.331, 17.546], [9.103, 8.85, 16.849], [9.073, 3.459, 23.208], [5.571, 6.269, 23.152], [5.258, 5.53, 15.279], [7.323, 2.313, 22.777], [0.26, 6.557, 19.011], [7.322, 9.031, 21.393], [2.072, 1.014, 23.146], [3.822, 2.309, 22.778], [9.083, 3.746, 17.758], [2.048, 10.541, 19.476], [2.09, 7.752, 19.305], [7.235, 10.409, 17.484], [7.313, 1.654, 15.69], [2.042, 4.556, 15.633], [7.518, 6.002, 15.461], [8.859, 10.333, 15.436], [7.299, 9.226, 14.047], [4.861, 3.001, 16.296], [9.115, 7.706, 18.844], [0.831, 6.852, 15.155], [0.163, 1.327, 15.57], [7.999, 7.735, 12.165], [3.675, 9.676, 13.166], [4.362, 7.432, 15.246], [0.376, 10.326, 17.403], [6.392, 3.356, 14.31], [2.694, 8.044, 14.585], [5.967, 3.77, 12.422]]}, "run_times": ["melt and quench of 2 cells with the learned potential PET-MAD, 64 runs (161 atoms): 2,062 to 7,058 s each on 4 vCPUs (AMD EPYC, Intel Xeon).", "r²SCAN relaxation, 128 runs (161 atoms): 92 to 856 s each on 16 vCPUs (AMD EPYC, Intel Xeon).", "HSE06 single point, 4 runs (161 atoms): 427 to 442 s each on 16 vCPUs (AMD EPYC)."]}